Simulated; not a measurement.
{"formula": "Ca3Be2TiSi2As6O20", "space_group": "P-3c1", "property": "band gap", "method": {"name": "HSE06, without phonons or spin–orbit coupling, but for the values that name the coupling", "program": "dft", "known_error": "In our tests on 25 oxides of early transition metals to which it gave 2 to 4 eV, HSE06 missed the measured gap, mostly an edge of absorption, by 0.4 eV on average, and was usually too wide."}, "structure": {"cell": {"a": 8.323, "c": 15.299}, "sites": [["Ca", "6f", 0.407, 0, 0.25], ["Be", "4d", "1/3", "2/3", 0.1314], ["Ti", "2a", 0, 0, 0.25], ["Si", "4d", "1/3", "2/3", 0.4269], ["As", "12g", 0.0186, 0.297, 0.6041], ["O", "4d", "1/3", "2/3", 0.0295], ["O", "12g", 0.1082, 0.2217, 0.3241], ["O", "12g", 0.1287, 0.5315, 0.8831], ["O", "12g", 0.1844, 0.4638, 0.6751]], "relaxed_in": "r²SCAN", "starting_structure": "a calculated one from the Materials Project"}, "values": {"band_gap_eV": 3.97, "gap_type": "direct", "valence_top_at": "K", "conduction_bottom_at": "K", "least_direct_gap_eV": 3.97, "band_gap_with_spin_orbit_eV": 3.96}, "ground_state": {"method": "r²SCAN", "program": "dft", "energy_above_hull_meV_per_atom": 0, "band_gap_eV": 2.94, "magnetic_order": "none"}, "notes_on_the_results": {"notes": ["The gap with spin–orbit coupling is HSE06's, less the 0.01 eV that the coupling takes from the gap in r²SCAN on this structure."]}, "run_times": {"this_property": ["HSE06 single point with band energies (68 atoms, 9 k-points, bands at 4 k-points): 49 s on 32 vCPUs (AMD EPYC).", "r²SCAN+SOC single point with band energies (68 atoms, 18 k-points, with a search for the band edges over many further k-points): 2.6 min on 16 vCPUs (Intel Xeon).", "Together these used 68 vCPU-minutes.", "Of these, the runs added for a study of the band edges with spin–orbit coupling (methods run: r²SCAN+SOC) used 42 vCPU-minutes.", "A calculation may also rest on runs that weren't added for it."]}}